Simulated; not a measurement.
{"formula": "Ba3AsP2", "space_group": "P-62m", "property": "Bader charges", "method": {"name": "r²SCAN+rVV10, with Bader's analysis of the density", "program": "our DFT code", "known_error": "In our tests on over 100 crystals, our DFT code's and VASP's mean charges of an element differed by 0.01 e in the median, and by about 0.3 e at most, in perchlorates, where our DFT code's match a calculation with all the electrons."}, "notes": ["A Bader charge is not an oxidation state: in a salt it's usually smaller, and in an alloy it also counts how the atoms share the space.", "Our own script averages the atoms' charges, and gives any maximum of the density on a bond between two like atoms of a non-metal or metalloid to those atoms."], "caution": "The crystal's structure or ground state is in some doubt; see the notes after the results.", "values": {"mean_charges_e": {"Ba": 1.3, "As": -1.28, "P": -1.31}, "mean_basin_volumes_Å3": {"Ba": 30.5, "As": 39.1, "P": 36.8}}, "structure": {"cell": {"a": 8.575, "c": 6.416}, "sites": [["Ba", "3f", 0.3094, 0, 0], ["Ba", "3g", 0.6349, 0, 0.5], ["As", "2e", 0, 0, 0.3091], ["P", "4h", "1/3", "2/3", 0.1799]], "relaxed_in": "r²SCAN+rVV10", "starting_structure": "a calculated one from the Open Quantum Materials Database"}, "ground_state": {"method": "r²SCAN+rVV10", "program": "our DFT code", "energy_above_hull_meV_per_atom": 24, "magnetic_order": "none"}, "notes_on_the_results": {"notes": ["The remaining notes are on the crystal's structure and ground state.", "At its size, the gap in r²SCAN+rVV10 is typically 20 to 40% too narrow, by our tests, and can be under half the real one."]}, "run_times": {"this_property": ["Our DFT code, r²SCAN+rVV10 single point with Bader charges (12 atoms, 150 k-points): 36 s on 4 vCPUs (AMD EPYC)."]}}